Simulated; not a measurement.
{"formula": "NH4BF4", "space_group": "Pnma", "property": "band gap", "method": {"name": "HSE06, without phonons or spin–orbit coupling, but for the values that name the coupling", "program": "dft", "known_error": "In our tests on crystals of molecules or rare-gas atoms, HSE06's gap was 2 to 4.6 eV narrower than our G₀W₀'s and 3.8 narrower than one measured band gap, though 0.3 above one edge of absorption."}, "caution": "The crystal's structure or ground state is in some doubt; see the notes after the results.", "values": {"band_gap_eV": 10.31, "gap_type": "direct", "valence_top_at": "Γ", "conduction_bottom_at": "Γ", "least_direct_gap_eV": 10.31, "band_gap_with_spin_orbit_eV": 10.3}, "structure": {"cell": {"a": 8.275, "b": 5.895, "c": 6.916}, "sites": [["N", "4c", 0.1792, 0.25, 0.1826], ["H", "4c", 0.2149, 0.25, 0.3244], ["H", "4c", 0.2786, 0.25, 0.0952], ["H", "8d", 0.1106, 0.1091, 0.156], ["B", "4c", 0.089, 0.25, 0.6934], ["F", "4c", 0.2351, 0.25, 0.5897], ["F", "4c", 0.4592, 0.25, 0.936], ["F", "8d", 0.0829, 0.0565, 0.8113]], "relaxed_in": "r²SCAN+rVV10", "starting_structure": "a measured one from the Crystallography Open Database"}, "ground_state": {"method": "r²SCAN+rVV10", "program": "dft", "energy_above_hull_meV_per_atom": 0, "band_gap_eV": 8.69, "magnetic_order": "none"}, "notes_on_the_results": {"notes": ["The gap with spin–orbit coupling is HSE06's, less the 0.01 eV that the coupling takes from the gap in r²SCAN on this structure.", "The remaining notes are on the crystal's structure and ground state.", "The crystal's relaxation moved far from the starting structure.", "Its volume ends 10% smaller and its cell's a ends 9% shorter than in the measured structure from which it began. The calculation leaves out thermal and zero-point expansion."]}, "run_times": {"this_property": ["HSE06 single point with band energies (40 atoms, 16 k-points, bands at 1 k-point): 17 s on 16 vCPUs (AMD EPYC).", "r²SCAN single point (40 atoms, 36 k-points): 12 s on 4 vCPUs (AMD EPYC).", "r²SCAN single point (40 atoms, 120 k-points): 10 s on 16 vCPUs (AMD EPYC).", "r²SCAN single point with band energies (40 atoms, 36 k-points, bands at 55 k-points): 12 s on 16 vCPUs (AMD EPYC).", "r²SCAN single point with band energies (40 atoms, 36 k-points, bands at 4 k-points): 10 s on 4 vCPUs (AMD EPYC).", "r²SCAN+SOC single point with band energies (40 atoms, 36 k-points, with a search for the band edges over many further k-points): 16 s on 16 vCPUs (AMD EPYC).", "Together these used 16 vCPU-minutes.", "Of these, the runs added for a study of the band edges with spin–orbit coupling (methods run: r²SCAN, r²SCAN+SOC) used 12 vCPU-minutes.", "A calculation may also rest on runs that weren't added for it."]}}